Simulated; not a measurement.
{"guest": "Zr", "face": "γ-TiAl(110)", "about": "Zr in place of Ti, from the face inwards. That bears on whether it gathers at the face of a growing film of TiAl, or is buried in it. The face was cut from the crystal with a = 2.81, c = 4.06 Å, with Al outermost. Its indices are those of the usual four-atom cell, whose a is √2 times that one. In r²SCAN+rVV10 a thinner clean slab has a lower magnetic state, which isn't used.", "method": "Plane-wave PAW DFT in VASP 6.6.1, with its usual datasets at 450 eV. rev-vdW-DF2 made the structures, from the proposals of the learned potential PET-MAD. RPBE, BEEF-vdW and r²SCAN+rVV10 are single points on those, with all lengths scaled to each one's own lattice. The face is an ideal one, in a small cell with no other defect, and energies are electronic unless they say otherwise. The slab is Al30Ti24, 11.2 Å thick with its lowest 18 atoms held, in a cell of 0.68 nm² by 24.7 Å. Its k-mesh is 3×3 for structures and 4×4 shifted for energies, which are extrapolated from a Gaussian smearing of 0.2 eV, and have a dipole correction. The slab's runs have no spin, and each state was tested for a magnet from one start in rev-vdW-DF2. Against rev-vdW-DF2's, lengths are +1.2% in RPBE, +0.4% in BEEF-vdW, +0.0% in r²SCAN+rVV10. The guest is counted from solid Zr, and the atom that it replaces from solid Ti, which needn't be in equilibrium with this compound.", "search": "One Ti atom was replaced in each of 2 of its planes. At each site, PET-MAD relaxed 32 starts up to 1.5 Å off the site, and DFT the lowest one or two that stayed within 2.4 Å of it and left the other atoms on theirs. Any structure in which whole planes of the film had slid was set aside, even if lower, since these values are for the unfaulted film. The guest may be lower between the atoms, on top of the face, or where a neighbour has filled the site, none of which is sought here, and nor is any barrier.", "known_errors": ["Our check against measurements, mostly quoted ones, had only lone atoms in pure metals, with no halogen and only two on a lattice site. It added the interstitials' zero-point energies. For the deepest H's energy against the enthalpy of solution in the bulk, in 14 cases (H), rev-vdW-DF2 was off by a mean 0.11 eV (24% of their mean size), and by 21% in the changes between them, which met our mark. The first figure is 42% in RPBE, 52% in BEEF-vdW and 23% in r²SCAN+rVV10. For the face's state against the deepest, beside the enthalpy of segregation, in 15 cases (C, S, Si and H), rev-vdW-DF2 was off by a mean 0.29 eV (23% of their mean size), and by 56% in the changes between them, which missed our mark. The first figure is 25% in RPBE, 25% in BEEF-vdW and 30% in r²SCAN+rVV10. Those on a lattice site were off by 0.70 eV (50%) and 0.75 eV (79%), against measurements that we had marked beforehand as weak.", "In random samples, the differences between a case's states and tops moved by a mean 0.01 eV (1% of their mean size) and at most 0.10 eV, in 174 cases, with two more k-points each way in rev-vdW-DF2. Lone atoms' formation energies then moved by a mean 0.01 eV (1% of their mean size) and at most 0.14 eV, in 171 cases. The Bader charges' grid wasn't tested.", "Our DFT code, a second code with its own datasets, differed on the energies between states and tops by a mean 0.02 eV (1% of their mean size) and at most 0.14 eV, in 122 cases, and in r²SCAN+rVV10 by a mean 0.02 eV (1% of their mean size) and at most 0.15 eV, in 122 cases. It didn't repeat the formation energies.", "On lattice sites, a larger slab moved those differences in rev-vdW-DF2 by a mean 0.11 eV (13% of their mean size) and at most 0.53 eV, in 18 cases, and the formation energies by a mean 0.09 eV (5% of their mean size) and at most 0.59 eV, in 20 cases.", "Between the atoms, a larger slab moved those differences in rev-vdW-DF2 by a mean 0.08 eV (4% of their mean size) and at most 0.37 eV, in 9 cases, and the formation energies by a mean 0.05 eV (4% of their mean size) and at most 0.20 eV, in 9 cases.", "With three times the starts, on the same potential, 1 of 119 states and 1 of 15 tops were new or over 0.05 eV lower."], "sites": [{"site_under_the_outermost_atoms_Å": 1.3, "the_guest_lies": "in the site", "formation_energy_eV": {"rev-vdW-DF2": 0.0, "RPBE": -0.01, "BEEF-vdW": 0.02, "r²SCAN+rVV10": 0.02, "range": "0.03 eV, of values near zero", "signs": "too near zero to tell"}, "energy_over_that_at_4.2_Å_eV": {"rev-vdW-DF2": -0.08, "RPBE": -0.08, "BEEF-vdW": -0.09, "r²SCAN+rVV10": -0.09, "range": "0.01 eV, of values near zero", "signs": "agree"}, "in_rev-vdW-DF2": {"move_off_the_site_Å": 0.12, "height_over_the_clean_face's_outermost_atoms_Å": -1.19, "nearest_neighbours_Å": {"Ti": [2.85, 2.85, 2.99], "Al": [2.86, 2.87, 2.87, 2.87, 2.93, 2.93, 2.93, 2.93]}, "bader_charge_e": 0.54, "largest_move_of_a_film_atom_Å": 0.13, "it_and_its_neighbours_Å": "Zr 0.00 0.00 -1.19; Ti -0.92 2.70 -1.24; Ti 0.93 -2.69 -1.24; Al -1.54 -2.07 0.06; Al 1.54 2.07 0.05; Al -2.50 0.68 0.05; Al 2.50 -0.68 0.05; Al -1.46 -2.01 -2.75; Al 1.46 2.01 -2.75; Al -2.39 0.68 -2.74; Al 2.39 -0.68 -2.74; Ti 0.00 0.00 -4.18"}}, {"site_under_the_outermost_atoms_Å": 4.2, "the_guest_lies": "in the site", "formation_energy_eV": {"rev-vdW-DF2": 0.09, "RPBE": 0.07, "BEEF-vdW": 0.11, "r²SCAN+rVV10": 0.12, "range": "0.05 eV, of values near zero", "signs": "agree"}, "in_rev-vdW-DF2": {"move_off_the_site_Å": 0.04, "height_over_the_clean_face's_outermost_atoms_Å": -4.11, "nearest_neighbours_Å": {"Ti": [2.85, 2.85, 2.86, 2.91], "Al": [2.88, 2.88, 2.89, 2.89, 2.89, 2.89, 2.89, 2.89]}, "bader_charge_e": 0.47, "largest_move_of_a_film_atom_Å": 0.12, "it_and_its_neighbours_Å": "Zr 0.00 0.00 -4.11; Ti 0.92 -2.70 -4.13; Ti -0.92 2.70 -4.13; Ti 0.00 0.00 -6.97; Al 1.47 2.02 -5.55; Al -2.41 0.68 -5.55; Al -1.47 -2.02 -5.55; Al 2.41 -0.68 -5.55; Al -1.47 -2.02 -2.67; Al 2.41 -0.68 -2.67; Al 1.48 2.02 -2.67; Al -2.41 0.68 -2.67; Ti 0.00 0.00 -1.20"}}], "run_times": ["rev-vdW-DF2 single points on a crystal at several volumes in VASP, 3 runs (2 atoms): 267 to 539 s each on 16 vCPUs (AMD EPYC, Intel Xeon).", "RPBE single points on a crystal at several volumes in VASP, 3 runs (2 atoms): 44 to 63 s each on 16 vCPUs (AMD EPYC, Intel Xeon).", "BEEF-vdW single points on a crystal at several volumes in VASP, 3 runs (2 atoms): 256 to 542 s each on 16 vCPUs (AMD EPYC, Intel Xeon).", "r²SCAN+rVV10 single points on a crystal at several volumes in VASP, 3 runs (2 atoms): 143 to 272 s each on 16 vCPUs (AMD EPYC).", "a search with the learned potential PET-MAD, 3 runs (54 atoms): 33 to 43 s each on 16 vCPUs (AMD EPYC, Intel Xeon).", "rev-vdW-DF2 relaxation of a slab in VASP, with the learned potential PET-MAD choosing the steps, 4 runs (54 atoms): 562 to 900 s each on 16 vCPUs (AMD EPYC, Intel Xeon).", "rev-vdW-DF2 single point on a slab in VASP, with Bader's charges by critic2, 3 runs (54 atoms): 642 to 748 s each on 16 vCPUs (AMD EPYC, Intel Xeon).", "RPBE, BEEF-vdW and r²SCAN+rVV10 single points on a slab in VASP, 3 runs (54 atoms): 2,292 to 4,544 s each on 16 vCPUs (AMD EPYC).", "rev-vdW-DF2 test for spin in VASP, 3 runs (54 atoms): 1,288 to 1,555 s each on 16 vCPUs (AMD EPYC, Intel Xeon)."]}